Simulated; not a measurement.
{"formula": "Y2MgAl", "space_group": "Fm-3m", "property": "relaxed structure and formation energy", "method": {"name": "r²SCAN", "program": "dft", "known_error": "On alloys and other crystals with few anions or none in our tests, it missed measured formation enthalpies by 0.05 eV per atom and volumes by 1.5% on average. Its competing phases and elements may have used one too. Put on one zero, their energies agreed within 0.13 meV per atom in nine of ten, but about one magnetic run in fifty ended in another state."}, "notes": ["A learned potential took the relaxation's first steps, and DFT finished it. No distortion of lower symmetry was looked for, except any that an order of spins or orbitals brings, so the crystal may be unstable against one.", "The hull is built from a list of measured and predicted phases of these elements, in the same method. Most of those were relaxed by a learned potential and then loosely by DFT, which in a few left the potential's cell as it was.", "In our tests the cohesive energies of 22 transition metals missed by 0.4 eV per atom on average, and a compound carries its elements' errors in proportion.", "The states at the Fermi level are averaged over about 0.1 eV.", "The formation energy is relative to hcp Y (ferromagnetic in r²SCAN, unlike the real metal; the moments lower it by about 40 meV per atom), hcp Mg and fcc Al.", "Our list of phases has no other structure of this formula, so none was compared.", "The relaxed crystal is itself among the listed phases, one from the Materials Project."], "structure": {"cell": {"a": 7.369}, "sites": [["Y", "8c", 0.25, 0.25, 0.25], ["Mg", "4a", 0, 0, 0], ["Al", "4b", 0.5, 0.5, 0.5]], "relaxed_in": "r²SCAN", "before_relaxation": {"source": "a calculated one from the Open Quantum Materials Database", "space_group": "Fm-3m", "cell": {"a": 7.362}, "sites": [["Y", "8c", 0.25, 0.25, 0.25], ["Mg", "4a", 0, 0, 0], ["Al", "4b", 0.5, 0.5, 0.5]]}}, "values": {"formation_energy_eV_per_atom": -0.319, "energy_above_hull_meV_per_atom": 0, "cohesive_energy_eV_per_atom": 3.7, "band_gap_eV": 0.0, "states_at_fermi_level_per_eV_per_atom": 0.55, "unenhanced_sommerfeld_coefficient_mJ_per_K2_per_mol_of_atoms": 1.29, "density_g_per_cm3": 3.8, "volume_Å3_per_atom": 25.01, "magnetic_order": "none", "dimensions_of_bonding": 3, "is_polar": false, "nearest_neighbours_Å": {"Y–Al": 3.19, "Y–Mg": 3.19}, "neighbours": {"Y": "4 Al at 3.19 Å, 4 Mg at 3.19 Å and 6 Y at 3.68 Å", "Mg": "8 Y at 3.19 Å [cube]", "Al": "8 Y at 3.19 Å [cube]"}, "shortest_distances_of_other_pairs_Å": {"Mg–Al": 3.68}, "lowest_mixture_of_other_formulas": [{"formula": "Y3MgAl2", "space_group": "P-3m1", "share_of_atoms": 0.6, "formation_energy_eV_per_atom": -0.364, "structure_is_from": "Alexandria"}, {"formula": "Y4Mg3Al", "space_group": "R-3m", "share_of_atoms": 0.4, "formation_energy_eV_per_atom": -0.212, "structure_is_from": "Alexandria"}], "energy_above_that_mixture_meV_per_atom": -16}, "notes_on_the_results": {"notes": ["No lower state came from starting with parallel or opposed spins."]}, "run_times": {"relaxation_and_ground_state": ["The learned potential PET-MAD, first guess at the structure, which DFT may not use (4 atoms): 10 s on 4 vCPUs (Intel Xeon).", "r²SCAN single point, 12 runs: from 5 s (4 atoms, 5×5×5 k-mesh, spin-polarised) to 12 s (8 atoms, 256 k-points, spin-polarised, light settings) on 4 vCPUs (AMD EPYC), summing to 93 s.", "r²SCAN relaxation, 2 runs (4 atoms, 4 steps): 7 s (7×7×7 k-mesh) and 15 s (13×13×13 k-mesh) on 4 vCPUs (AMD EPYC).", "r²SCAN single point with band energies (4 atoms, 432 k-points, bands at 96 k-points): 7 s on 4 vCPUs (AMD EPYC).", "Together these used 8.8 vCPU-minutes."]}}